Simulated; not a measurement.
{"formula": "AgAu2Sn8", "space_group": "C2/m", "property": "Mössbauer parameters", "of": {"nucleus": "197Au"}, "method": {"name": "r²SCAN", "program": "dft", "known_error": "Those of linear gold(I) were 11 to 38% too small, and those of square-planar gold(III) up to 1.9 mm/s off, most of all where the measured one is near zero."}, "notes": ["Spin–orbit coupling is left out, which can move the gradients at and beside Au and Sn. In our tests it moved some heavy elements' by next to nothing, and Bi's in Bi₂Se₃ by over half.", "Where the asymmetry is near 1, the signs and Vzz's axis say little.", "The line was fitted to shifts from −1.47 to +2.45 mm/s, so one outside that range may be further off.", "The remaining notes are on the crystal's structure and ground state.", "r²SCAN puts grey tin, the reference for Sn, about 0.1 eV per atom too far below white tin, the metal (against the real difference in Mehl et al., arXiv:2010.07168). So a metal's formation energy can be about 0.1 eV too high for each Sn atom, as our fit to measured intermetallics also finds, with a wide scatter. That changes its energy above the hull only where elemental Sn is a competing phase."], "values": {"sites": {"Au": {"isomer_shift_mm_per_s": null, "quadrupole_splitting_mm_per_s": -0.89, "Vzz_1e21_V_per_m2": -7.54, "asymmetry": 0.86, "Vzz_axis": "at 16° to its shortest bond (to Sn)"}}}, "structure": {"cell": {"a": 19.546, "b": 4.213, "c": 6.748, "beta": 97.66}, "sites": [["Ag", "2a", 0, 0, 0], ["Au", "4i", 0.3274, 0, 0.3366], ["Sn", "4i", 0.0918, 0, 0.4219], ["Sn", "4i", 0.1472, 0, 0.9749], ["Sn", "4i", 0.2757, 0, 0.7104], ["Sn", "4i", 0.467, 0, 0.2663]], "relaxed_in": "r²SCAN", "starting_structure": "a calculated one from the Alexandria database"}, "ground_state": {"method": "r²SCAN", "program": "dft", "energy_above_hull_meV_per_atom": 135, "magnetic_order": "none"}, "notes_on_the_results": {"notes": ["The parameters are for atoms at rest. Velocities are for the γ ray of 77.3 keV. The splitting has the sign of eQVzz, for the ground level's tabulated quadrupole moment Q of +547 mb (Stone, IAEA, INDC(NDS)-0833, 2021).", "At Au the isomer shift comes out as +3.33 mm/s.", "By Löwdin's projections in the DFT code, Au's d orbitals hold 9.60 electrons, and dxy + dx²−y² − (dxz + dyz)/2 − dz² is +0.04, with z along the axis of Vzz. These counts move charge from anions to cations, so they compare only between sites with like neighbours, and to about 0.03 electron. A positive imbalance makes Vzz more positive, but uneven p orbitals, which aren't counted, often outweigh it.", "The isomer shift is against a source in Pt, from the density at the nucleus by a straight line that is fitted to the measured shifts of 12 sites. It misses those by nearly a fifth of their range, so the shift isn't given as a value."]}, "run_times": {"this_property": ["r²SCAN single point with electric field gradients (11 atoms, 750 k-points): 36 s on 16 vCPUs (Intel Xeon).", "r²SCAN single point with electric field gradients on a coarser k-mesh as a check (11 atoms, 336 k-points): 65 s on 4 vCPUs (Intel Xeon).", "r²SCAN single point (11 atoms, 336 k-points): 14 s on 16 vCPUs (AMD EPYC).", "Together these used 18 vCPU-minutes."]}}